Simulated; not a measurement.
{"formula": "LiGeSbTe3", "space_group": "P3m1", "property": "orbital make-up of the electronic states", "method": {"name": "r²SCAN+rVV10, with Löwdin's projections of the states", "program": "our DFT code", "known_error": "In our tests on 61 crystals, our DFT code and VASP agreed within 0.05 eV on a centre and 1 point on a share nine times in ten, but another choice of orbitals often changes a share by 10 to 60% of itself, and typically moves a centre by 0.1 eV, or by 0.3 for an early metal's d and 0.7 for a metal's p."}, "notes": ["Our DFT code projects the states on free atoms' orbitals, made orthogonal by Löwdin's method, and our own script averages over energy, so counts and shares are approximate.", "A shell's centre is the mean energy of the middle 80% of its filled states, over all its element's atoms, and its marks are the means around their 10% and 90% points. Its count includes its share of the bonds, so a formally empty shell has one too.", "Energies are from the valence-band top, and states are counted down to −17 eV. A shell may have gaps between its marks, so its centre is a mean and needn't be a level. Weight in a distant band can pull a mark far out, and the centre too.", "The shares of the highest filled and the lowest empty state are means over any states that are degenerate with them. Those within 0.3 eV can differ, since a flatter band nearby can outweigh that state.", "The rest of the states lies in shells that aren't named, such as most elements' outer s, or in no orbital, as between the atoms. Most metals' empty p shells aren't projected on, so their neighbours' counts and shares take in part of that weight.", "These states are calculated without spin–orbit coupling, which would split Sb 5p and Te 5p.", "The remaining notes are on the crystal's structure and ground state.", "Without spin–orbit coupling, a narrow gap in r²SCAN+rVV10 of a compound of Sb, Te, Hg or Tl can be too wide as well as too narrow.", "With spin–orbit coupling a gap in r²SCAN+rVV10 is usually too narrow, so it needn't be nearer the real one than the gap without."], "values": {"filled_shells": {"Ge 4s": {"electrons_per_atom": 1.9, "centre_eV": -7.32, "lower_mark_eV": -11.1, "upper_mark_eV": -1.1}, "Ge 4p": {"electrons_per_atom": 2.1, "centre_eV": null, "lower_mark_eV": null, "upper_mark_eV": -1.6}, "Sb 5s": {"electrons_per_atom": 1.9, "centre_eV": -8.87, "lower_mark_eV": -12.4, "upper_mark_eV": -1.6}, "Sb 5p": {"electrons_per_atom": 2.7, "centre_eV": null, "lower_mark_eV": null, "upper_mark_eV": -2.0}, "Te 5s": {"electrons_per_atom": 1.8, "centre_eV": -11.18, "lower_mark_eV": -12.5, "upper_mark_eV": -7.2}, "Te 5p": {"electrons_per_atom": 4.4, "centre_eV": -2.65, "lower_mark_eV": -5.8, "upper_mark_eV": -0.8}}, "shares_within_0.3_eV_of_the_valence_band_top_percent": {"Te 5p": 74, "Ge 4s": 10, "Sb 5s": 7, "Ge 4p": 3, "Sb 5p": 2, "Te 5s": 1, "the rest": 3}, "shares_within_0.3_eV_of_the_conduction_band_bottom_percent": {"Sb 5p": 38, "Ge 4p": 24, "Te 5p": 23, "Te 5s": 5, "Ge 4s": 1, "the rest": 9}, "shares_of_the_highest_filled_state_percent": {"Te 5p": 78, "Ge 4s": 11, "Sb 5s": 7, "Ge 4p": 2, "Te 5s": 1, "the rest": 2}, "shares_of_the_lowest_empty_state_percent": {"Sb 5p": 41, "Ge 4p": 29, "Te 5p": 15, "Te 5s": 9, "the rest": 6}}, "structure": {"cell": {"a": 4.252, "c": 10.596}, "sites": [["Li", "1a", 0, 0, 0], ["Ge", "1b", "1/3", "2/3", 0.3136], ["Sb", "1c", "2/3", "1/3", 0.6677], ["Te", "1a", 0, 0, 0.4973], ["Te", "1b", "1/3", "2/3", 0.8433], ["Te", "1c", "2/3", "1/3", 0.1713]], "relaxed_in": "r²SCAN+rVV10", "starting_structure": "a calculated one from the Materials Project"}, "ground_state": {"method": "r²SCAN+rVV10", "program": "our DFT code", "energy_above_hull_meV_per_atom": 34, "magnetic_order": "none"}, "notes_on_the_results": {"notes": ["Part of Ge 4p lies far down, among the s bands, which pull its lower mark down to −10.5 eV, and can pull its centre too, which comes out at −3.91 eV, so neither is given as a value.", "Part of Sb 5p lies far down, among the s bands, which pull its lower mark down to −9.5 eV, and can pull its centre too, which comes out at −4.06 eV, so neither is given as a value."]}, "run_times": {"this_property": ["Our DFT code, r²SCAN+rVV10 single point with density of states (6 atoms, 192 k-points, 1,350-point k-mesh for the density of states): 27 s on 16 vCPUs (Intel Xeon)."]}}